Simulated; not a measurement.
{"formula": "La2O3", "space_group": "P-3m1", "property": "the thermal expansion, the Grüneisen parameter, and the volume and bulk modulus when warm", "method": {"name": "quasi-harmonic phonons, starting from the crystal as relaxed in r²SCAN", "program": "The DFT code; the learned potential PET-MAD; the learned potential PET-OMat", "settings": {"functional": "r2SCAN", "axes": false}, "run_in": "r²SCAN", "by_quantity": ["bulk modulus: r²SCAN, Reuss's bound at 300 K", "Grüneisen parameter: r²SCAN, quasi-harmonic to first order, at 300 K", "heat capacity: r²SCAN, quasi-harmonic to first order, at constant pressure, with the electrons' part, if any, at 300 K", "linear thermal expansion: r²SCAN, quasi-harmonic to first order, at 300 K; a mean over directions", "mean linear thermal expansion: r²SCAN, quasi-harmonic to first order; a mean over directions"], "in_general": "Phonons at a few wavevectors are calculated with the crystal pulled and pushed, after relaxing it in the chosen functional. Grüneisen's relation gives the expansion, at the volume of 0 K. Further anharmonicity and magnetic disorder are left out. For 50 simple crystals at 300 K, PBEsol and r²SCAN were typically 5–10% off measurement, and one time in ten a quarter off (Adachi, 2009; Corruccini and Gniewek, 1961; others). The DFT code gives the forces and stresses. Our own scripts take the compliance and the phonons by finite differences, and sum over the modes. Learned potentials, on structures that they relaxed, usually guide the choice of wavevectors and swelling.", "caveats": ["Learned potentials only chose its wavevectors and screened its stability.", "Here the full approximation takes each frequency as a straight line in the strain. In our test on seven cubic crystals, a fifth to a third of its rise over the first-order value came from that simplification.", "This first-order formula was chosen here over the full quasi-harmonic one because it matched measured expansions better, and this crystal may have been among those compared."]}, "values": {"mean_linear_thermal_expansion_at_300_K_by_r²SCAN_in_10⁻⁶/K": 13.2, "mean_linear_thermal_expansion_from_300_to_1000_K_by_r²SCAN_in_10⁻⁶/K": 14.1, "mean_Grüneisen_parameter_at_300_K_by_r²SCAN": 2.08, "thermal_pressure_coefficient_at_300_K_by_r²SCAN_in_MPa/K": 4.52, "Reuss_bulk_modulus_at_300_K_by_r²SCAN_in_GPa": "111.0 (and 116.0 at 0 K without vibrations)", "heat_capacity_at_constant_pressure_at_300_K_by_r²SCAN_in_J/(K·mol_of_atoms)": 22.2, "volume_at_300_K_with_vibrations_by_r²SCAN_in_Å³_per_atom": "16.67 (and 16.43 without them)", "mean_linear_thermal_expansion_at_300_K_in_the_full_quasi-harmonic_approximation_by_r²SCAN_in_10⁻⁶/K": 14.4, "share_of_the_positive_part_of_the_expansion_at_300_K_that_modes_with_a_negative_Grüneisen_parameter_cancel_by_r²SCAN_in_%": 0}, "structure": {"cell": {"a": 3.935, "c": 6.126}, "sites": [["La", "2d", "1/3", "2/3", 0.2461], ["O", "1a", 0, 0, 0], ["O", "2d", "1/3", "2/3", 0.6461]], "relaxed_in": "r²SCAN", "starting_structure": "a calculated one from the Materials Project"}, "notes_on_the_results": {"notes": ["Thermal expansion, quasi-harmonic to first order, in the DFT code with r²SCAN. The phonons are frozen waves at 2 special wavevectors, in supercells of up to 20 atoms, with the crystal pulled and pushed by up to 0.8%. The wavevectors were chosen by the learned potentials PET-MAD and PET-OMat, which give 15.5 and 16.9 × 10⁻⁶/K for the mean coefficient, on structures that the potentials relaxed and DFT didn't. In our tests such a set typically missed a denser one's mean coefficient by 1%, and one time in ten by 4%.", "At 300 K the mean linear coefficient is 13.2 × 10⁻⁶/K. The mean coefficient is 8.4 at 100 K, 12.0 at 200 K, 13.7 at 400 K, 14.0 at 500 K, 14.3 at 700 K, 14.4 at 1000 K and 14.4 at 1300 K, and averages 14.1 from 300 to 1000 K. The modes and the stiffness are kept as at 0 K, so a real crystal's coefficient usually rises further when hot.", "At 300 K the coefficient is the mean Grüneisen parameter, 2.08, times the heat capacity, 2.17 J/(K cm³), over three times the bulk modulus, 113.9 GPa by Reuss's bound, all at the volume that zero-point motion gives at 0 K. The first two multiply to the thermal pressure coefficient, by which the pressure rises at fixed volume: 4.52 MPa/K. The full quasi-harmonic approximation, which lets the crystal soften as it swells, gives 14.4 × 10⁻⁶/K, and in insulators tends to overshoot. Here the full approximation takes each frequency as a straight line in the strain. In our test on seven cubic crystals, a fifth to a third of its rise over the first-order value came from that simplification.", "The lowest third of the modes, at 97 cm⁻¹ on average and with 87% of their kinetic energy on La, have a Grüneisen parameter of 2.82, and add 6.8 × 10⁻⁶/K to the mean coefficient. For the middle third (236 cm⁻¹, 71% on O) those are 2.06 and 4.5, and for the highest (416 cm⁻¹, 97% on O) 1.10 and 1.9. In our test, a finer set of wavevectors typically moved such a parameter by under 0.1, but by up to 0.4, and a frequency by up to 6%. No mode at these wavevectors has a negative Grüneisen parameter.", "Zero-point motion changes the static crystal's volume by +0.62%, and warming to 300 K by a further +0.82%, which makes 16.67 Å³ per atom. That takes the bulk modulus from the static crystal's 116.0 GPa to 111.0. The heat capacity at 300 K is 21.6 J/(K·mol of atoms) at constant volume, and 22.2 at constant pressure.", "The calculated modes' frequencies follow, in cm⁻¹ at the volume of 0 K, with each one's Grüneisen parameter under an even pressure in brackets. At q = (0, 0, 1/4), which stands for 25.0% of the zone: 2 × 39 (2.71), 59 (1.20), 2 × 97 (1.52), 171 (1.81), 2 × 182 (4.67), 2 × 348 (1.47), 389 (0.68), 2 × 393 (1.26), 405 (1.04), 510 (0.88). At q = (1/2, 0, 1/4), which stands for 75.0% of the zone: 76 (3.33), 84 (2.82), 115 (2.48), 121 (4.28), 139 (2.66), 194 (2.25), 217 (2.64), 221 (1.21), 251 (1.34), 307 (1.25), 310 (1.79), 343 (1.03), 391 (1.19), 484 (0.85), 523 (0.87). Here q is in the reciprocal axes of the conventional cell.", "In DFT the crystal is stable at the wavevectors that were calculated, near the volume that zero-point motion gives it, and hasn't been tested elsewhere. It is stable throughout the zone in the learned potentials PET-MAD and PET-OMat, on structures that the potentials relaxed and DFT didn't. Left out are defects, melting and other changes of phase, and any anharmonicity beyond the modes' shift with strain."], "on_the_method": {"caveats": ["The wavevectors were chosen by the learned potentials PET-MAD and PET-OMat, which give 15.5 and 16.9 × 10⁻⁶/K for the mean coefficient, on structures that the potentials relaxed and DFT didn't. In our tests such a set typically missed a denser one's mean coefficient by 1%, and one time in ten by 4%.", "For the middle third (236 cm⁻¹, 71% on O) those are 2.06 and 4.5, and for the highest (416 cm⁻¹, 97% on O) 1.10 and 1.9. In our test, a finer set of wavevectors typically moved such a parameter by under 0.1, but by up to 0.4, and a frequency by up to 6%."]}}, "run_times": {"this_calculation": ["The learned potential PET-MAD, relaxation, and quasi-harmonic phonons in supercells (5-atom unit cell): 45 s on 4 vCPUs (AMD EPYC).", "The learned potential PET-OMat, relaxation, and quasi-harmonic phonons in supercells (5-atom unit cell): 31 s on 4 vCPUs (AMD EPYC).", "r²SCAN single point, 28 runs: from 4 s (5 atoms, 320 k-points) to 59 s (20 atoms, 36 k-points) on 4 vCPUs, summing to 14 min.", "Together these used 60 vCPU-minutes."]}}